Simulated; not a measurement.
{"series": "Ions by the loss of Me from MMe(NHMe), in the gas", "what_changes": "the central atom, M", "about": "These values are gathered from the members' own records, and the series may have further members that aren't given here. A pair of members is compared in the methods that have both. The methods disagree on it if two put it in opposite orders, each by more than any stated margin, and it's otherwise too close to tell if one is within that margin. Signs are counted likewise. A percentage is null where the mean size is within the margin. Agreement between methods doesn't show that they're right.", "quantities": [{"quantity": "the threshold at 0 K of dissociative attachment, with the electron on what is lost, in eV", "methods_and_checks": ["A threshold is the least energy that an electron has to bring for the parts at rest, with no barrier or resonance calculated, and a negative one means that the step gives out energy. Single points in PySCF, in a triple-zeta basis with diffuse functions (quadruple zeta for CCSD(T)), on ωB97X-D3(BJ) structures, with a shared spin–orbit shift and, unless the value is vertical, zero-point energy. A member may never have been made. Each ion has the lowest form that any start reached. Other isomers weren't searched for, and may lie lower. Thresholds of attachment aren't checked against measurements."], "members": [{"member": "e⁻ + ZnMe(NHMe) → Zn(NHMe) + CH3⁻", "ωB97M-V": 3.23, "PBE0-D3(BJ)": 3.21, "r²SCAN-D4": 3.14, "B2GP-PLYP-D3(BJ)": 3.22, "CCSD(T)": 3.3}, {"member": "e⁻ + AlMe(NHMe) → Al(NHMe) + CH3⁻", "ωB97M-V": 1.51, "PBE0-D3(BJ)": 1.86, "r²SCAN-D4": 1.93, "B2GP-PLYP-D3(BJ)": 1.72, "CCSD(T)": 1.6}, {"member": "e⁻ + GaMe(NHMe) → Ga(NHMe) + CH3⁻", "ωB97M-V": 1.05, "PBE0-D3(BJ)": 1.25, "r²SCAN-D4": 1.27, "B2GP-PLYP-D3(BJ)": 1.16, "CCSD(T)": 1.06}, {"member": "e⁻ + InMe(NHMe) → In(NHMe) + CH3⁻", "ωB97M-V": 0.8, "PBE0-D3(BJ)": 0.91, "r²SCAN-D4": 0.91, "B2GP-PLYP-D3(BJ)": 0.77, "CCSD(T)": 0.72}, {"member": "e⁻ + SiMe(NHMe) → Si(NHMe) + CH3⁻", "ωB97M-V": 3.13, "PBE0-D3(BJ)": 3.09, "r²SCAN-D4": 2.99, "B2GP-PLYP-D3(BJ)": 3.08, "CCSD(T)": 3.04}, {"member": "e⁻ + SeMe(NHMe) → Se(NHMe) + CH3⁻", "ωB97M-V": 2.21, "PBE0-D3(BJ)": 2.29, "r²SCAN-D4": 2.16, "B2GP-PLYP-D3(BJ)": 2.23, "CCSD(T)": 2.24}, {"member": "e⁻ + TeMe(NHMe) → Te(NHMe) + CH3⁻", "ωB97M-V": 2.07, "PBE0-D3(BJ)": 2.16, "r²SCAN-D4": 2.02, "B2GP-PLYP-D3(BJ)": 2.1, "CCSD(T)": 2.09}], "agreement": {"margin": 0.05, "all methods": {"on_each_member's_sign": {"agree": 7, "disagree": 0}, "on_each_pair's_order": {"agree": 21, "disagree": 0}}, "PBE0-D3(BJ) against ωB97M-V": {"on_each_member's_sign": {"agree": 7, "disagree": 0}, "on_each_pair's_order": {"agree": 21, "disagree": 0}, "mean_difference": 0.11, "mean_absolute_difference_as_percent_of_the_mean_size": 6.4, "mean_absolute_difference_in_changes_between_members_as_percent_of_their_mean_size": 13.5}, "r²SCAN-D4 against ωB97M-V": {"on_each_member's_sign": {"agree": 7, "disagree": 0}, "on_each_pair's_order": {"agree": 21, "disagree": 0}, "mean_difference": 0.06, "mean_absolute_difference_as_percent_of_the_mean_size": 7.7, "mean_absolute_difference_in_changes_between_members_as_percent_of_their_mean_size": 20.2}, "B2GP-PLYP-D3(BJ) against ωB97M-V": {"on_each_member's_sign": {"agree": 7, "disagree": 0}, "on_each_pair's_order": {"agree": 21, "disagree": 0}, "mean_difference": 0.04, "mean_absolute_difference_as_percent_of_the_mean_size": 3.3, "mean_absolute_difference_in_changes_between_members_as_percent_of_their_mean_size": 9.1}, "CCSD(T) against ωB97M-V": {"on_each_member's_sign": {"agree": 7, "disagree": 0}, "on_each_pair's_order": {"agree": 21, "disagree": 0}, "mean_difference": 0.00714, "mean_absolute_difference_as_percent_of_the_mean_size": 2.8, "mean_absolute_difference_in_changes_between_members_as_percent_of_their_mean_size": 7.1}}}, {"quantity": "the threshold at 0 K of dissociative ionisation, in eV", "methods_and_checks": ["A threshold is the least energy that an electron has to bring for the parts at rest, with no barrier or resonance calculated, and a negative one means that the step gives out energy. Single points in PySCF, in a triple-zeta basis with diffuse functions (quadruple zeta for CCSD(T)), on ωB97X-D3(BJ) structures, with a shared spin–orbit shift and, unless the value is vertical, zero-point energy. A member may never have been made. Each ion has the lowest form that any start reached. Other isomers weren't searched for, and may lie lower. The check that follows covers only the members that are marked as within it. On 16 measured thresholds of dissociative ionisation (of halomethanes, three hydrides and three carbonyls), ωB97M-V is off by a mean of 0.25 eV (2.1%), which passes the limit of 3% that was set beforehand, as do its trends."], "members": [{"member": "e⁻ + ZnMe(NHMe) → Zn(NHMe)⁺ + CH3 + 2 e⁻", "note": "In ωB97M-V the form found of Zn(NHMe)⁺ lies 1.17 eV above Zn and NHMe⁺ (rearranged), so it's at best metastable, and a loose complex of those would be lower. The triplet of Zn(NHMe)⁺ lies too close to its singlet to be sure of its spin. In the reference determinant of CCSD(T), Zn(NHMe)⁺ is a mixture of spins (⟨S²⟩ is 0.52, against 0.00 for a pure singlet), which makes CCSD(T) less sure.", "ωB97M-V": 11.01, "PBE0-D3(BJ)": 10.77, "r²SCAN-D4": 10.68, "B2GP-PLYP-D3(BJ)": 10.81, "CCSD(T)": 11.07}, {"member": "e⁻ + GaMe(NHMe) → Ga(NHMe)⁺ + CH3 + 2 e⁻", "ωB97M-V": 8.9, "PBE0-D3(BJ)": 8.91, "r²SCAN-D4": 8.91, "B2GP-PLYP-D3(BJ)": 8.96, "CCSD(T)": 9.06}, {"member": "e⁻ + InMe(NHMe) → In(NHMe)⁺ + CH3 + 2 e⁻", "ωB97M-V": 8.1, "PBE0-D3(BJ)": 7.99, "r²SCAN-D4": 7.95, "B2GP-PLYP-D3(BJ)": 7.97, "CCSD(T)": 8.09}, {"member": "e⁻ + SiMe(NHMe) → Si(NHMe)⁺ + CH3 + 2 e⁻", "ωB97M-V": 9.63, "PBE0-D3(BJ)": 9.78, "r²SCAN-D4": 9.68, "B2GP-PLYP-D3(BJ)": 9.61, "CCSD(T)": 9.72}, {"member": "e⁻ + SeMe(NHMe) → Se(NHMe)⁺ + CH3 + 2 e⁻", "ωB97M-V": 10.36, "PBE0-D3(BJ)": 10.38, "r²SCAN-D4": 10.17, "B2GP-PLYP-D3(BJ)": 10.2, "CCSD(T)": 10.24}, {"member": "e⁻ + TeMe(NHMe) → Te(NHMe)⁺ + CH3 + 2 e⁻", "note": "The triplet of Te(NHMe)⁺ lies too close to its singlet to be sure of its spin. In ωB97M-V, Te(NHMe)⁺ is a mixture of spins (⟨S²⟩ is 0.38, against 0.00 for a pure singlet), and no energy is corrected for that.", "ωB97M-V": 9.9, "PBE0-D3(BJ)": 9.85, "r²SCAN-D4": 9.63, "B2GP-PLYP-D3(BJ)": 9.76, "CCSD(T)": 9.81}], "agreement": {"margin": 0.05, "all methods": {"on_each_member's_sign": {"agree": 6, "disagree": 0}, "on_each_pair's_order": {"agree": 14, "disagree": 0, "too_close_to_tell": 1}}, "PBE0-D3(BJ) against ωB97M-V": {"on_each_member's_sign": {"agree": 6, "disagree": 0}, "on_each_pair's_order": {"agree": 15, "disagree": 0}, "mean_difference": -0.0367, "mean_absolute_difference_as_percent_of_the_mean_size": 1.0, "mean_absolute_difference_in_changes_between_members_as_percent_of_their_mean_size": 12.5}, "r²SCAN-D4 against ωB97M-V": {"on_each_member's_sign": {"agree": 6, "disagree": 0}, "on_each_pair's_order": {"agree": 14, "disagree": 0, "too_close_to_tell": 1}, "mean_difference": -0.147, "mean_absolute_difference_as_percent_of_the_mean_size": 1.7, "mean_absolute_difference_in_changes_between_members_as_percent_of_their_mean_size": 14.5}, "B2GP-PLYP-D3(BJ) against ωB97M-V": {"on_each_member's_sign": {"agree": 6, "disagree": 0}, "on_each_pair's_order": {"agree": 15, "disagree": 0}, "mean_difference": -0.0983, "mean_absolute_difference_as_percent_of_the_mean_size": 1.2, "mean_absolute_difference_in_changes_between_members_as_percent_of_their_mean_size": 9.0}, "CCSD(T) against ωB97M-V": {"on_each_member's_sign": {"agree": 6, "disagree": 0}, "on_each_pair's_order": {"agree": 15, "disagree": 0}, "mean_difference": 0.015, "mean_absolute_difference_as_percent_of_the_mean_size": 0.9, "mean_absolute_difference_in_changes_between_members_as_percent_of_their_mean_size": 10.5}}}, {"quantity": "the threshold at 0 K of dissociative attachment, with the electron on what remains, in eV", "methods_and_checks": ["A threshold is the least energy that an electron has to bring for the parts at rest, with no barrier or resonance calculated, and a negative one means that the step gives out energy. Single points in PySCF, in a triple-zeta basis with diffuse functions (quadruple zeta for CCSD(T)), on ωB97X-D3(BJ) structures, with a shared spin–orbit shift and, unless the value is vertical, zero-point energy. A member may never have been made. Each ion has the lowest form that any start reached. Other isomers weren't searched for, and may lie lower. Thresholds of attachment aren't checked against measurements."], "members": [{"member": "e⁻ + ZnMe(NHMe) → Zn(NHMe)⁻ + CH3", "ωB97M-V": 2.02, "PBE0-D3(BJ)": 1.96, "r²SCAN-D4": 1.84, "B2GP-PLYP-D3(BJ)": 1.97, "CCSD(T)": 2.06}, {"member": "e⁻ + InMe(NHMe) → In(NHMe)⁻ + CH3", "ωB97M-V": 0.79, "PBE0-D3(BJ)": 0.66, "r²SCAN-D4": 0.53, "B2GP-PLYP-D3(BJ)": 0.67, "CCSD(T)": 0.67}, {"member": "e⁻ + SiMe(NHMe) → Si(NHMe)⁻ + CH3", "note": "The methods disagree on the spin of Si(NHMe)⁻: the singlet is lower in ωB97M-V, by up to 0.05 eV. The relaxed Si(NHMe)⁻ is taken as the triplet in every method.", "ωB97M-V": 3.23, "PBE0-D3(BJ)": 2.88, "r²SCAN-D4": 2.66, "B2GP-PLYP-D3(BJ)": 3.05, "CCSD(T)": 3.04}, {"member": "e⁻ + SeMe(NHMe) → Se(NHMe)⁻ + CH3", "ωB97M-V": 0.93, "PBE0-D3(BJ)": 0.96, "r²SCAN-D4": 0.76, "B2GP-PLYP-D3(BJ)": 0.88, "CCSD(T)": 0.86}, {"member": "e⁻ + TeMe(NHMe) → Te(NHMe)⁻ + CH3", "ωB97M-V": 0.58, "PBE0-D3(BJ)": 0.59, "r²SCAN-D4": 0.41, "B2GP-PLYP-D3(BJ)": 0.55, "CCSD(T)": 0.52}], "agreement": {"margin": 0.05, "all methods": {"on_each_member's_sign": {"agree": 5, "disagree": 0}, "on_each_pair's_order": {"agree": 10, "disagree": 0}}, "PBE0-D3(BJ) against ωB97M-V": {"on_each_member's_sign": {"agree": 5, "disagree": 0}, "on_each_pair's_order": {"agree": 10, "disagree": 0}, "mean_difference": -0.1, "mean_absolute_difference_as_percent_of_the_mean_size": 7.7, "mean_absolute_difference_in_changes_between_members_as_percent_of_their_mean_size": 13.8}, "r²SCAN-D4 against ωB97M-V": {"on_each_member's_sign": {"agree": 5, "disagree": 0}, "on_each_pair's_order": {"agree": 10, "disagree": 0}, "mean_difference": -0.27, "mean_absolute_difference_as_percent_of_the_mean_size": 17.9, "mean_absolute_difference_in_changes_between_members_as_percent_of_their_mean_size": 13.6}, "B2GP-PLYP-D3(BJ) against ωB97M-V": {"on_each_member's_sign": {"agree": 5, "disagree": 0}, "on_each_pair's_order": {"agree": 10, "disagree": 0}, "mean_difference": -0.086, "mean_absolute_difference_as_percent_of_the_mean_size": 5.7, "mean_absolute_difference_in_changes_between_members_as_percent_of_their_mean_size": 5.7}, "CCSD(T) against ωB97M-V": {"on_each_member's_sign": {"agree": 5, "disagree": 0}, "on_each_pair's_order": {"agree": 10, "disagree": 0}, "mean_difference": -0.08, "mean_absolute_difference_as_percent_of_the_mean_size": 6.4, "mean_absolute_difference_in_changes_between_members_as_percent_of_their_mean_size": 8.0}}}]}